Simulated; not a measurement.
{"formula": "Mn3Al2Si3O12", "space_group": "Ia-3d", "property": "a calculation that gave no result", "of": {"calculation": "magnetocrystalline anisotropy", "settings": {"functional": "r2SCAN", "self-consistent": false}}, "method": {"name": "magnetocrystalline anisotropy, for the crystal as relaxed in r²SCAN+U (U = 1.7 eV on Mn)", "program": "dft"}, "notes": ["The remaining notes are on the crystal's structure and ground state.", "In our tests on oxides of divalent Mn or Ni, the gap in r²SCAN with a U was mostly too narrow, by up to 1.8 eV.", "r²SCAN+U can choose the wrong magnetic order, or give one to a crystal that really has none."], "caution": "The crystal's structure or ground state is in some doubt; see the notes after the results.", "structure": {"cell": {"a": 11.623}, "sites": [["Mn", "24c", 0.125, 0, 0.25], ["Al", "16a", 0, 0, 0], ["Si", "24d", 0.375, 0, 0.25], ["O", "96h", 0.0352, 0.0475, 0.6522]], "relaxed_in": "r²SCAN+U (U = 1.7 eV on Mn)", "starting_structure": "a measured one from the Crystallography Open Database"}, "ground_state": {"method": "r²SCAN+U", "program": "dft", "energy_above_hull_meV_per_atom": 0, "magnetic_order": "antiferromagnetic", "kind_of_order_is_decided_in_this_method": false}, "notes_on_the_results": {"notes": ["The anisotropy is not settled, since the spins' response to spin–orbit coupling comes out unstable. An unstable response may be the method's fault, or the calculated collinear order may be no minimum.", "The remaining notes are on the crystal's structure and ground state.", "The magnetic order is undecided, since the lowest states are too close to rank with confidence.", "The gap depends on the order: in r²SCAN+U and on the same k-points, another state, with a net moment of 5.0 μB per formula unit, has a gap that is 0.10 eV narrower."]}, "run_times": {"this_calculation": ["r²SCAN single point with force-theorem magnetic anisotropy, stopped by an error, 3 runs (80 atoms, 3×3×3 k-mesh, spin-polarised): 5.5 to 12 min each on 16 vCPUs (AMD EPYC), summing to 25 min."]}}